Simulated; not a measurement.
{"formula": "BaCa2WN4", "space_group": "Pmn2_1", "property": "elastic stiffness", "method": {"name": "r²SCAN, from the stresses under strains of about 1% with the atoms relaxed, at 0 K", "program": "dft", "known_error": "In our tests of r²SCAN on semiconductors and insulators without moments, the bulk modulus was typically 6% from the measured one (167 crystals), and the shear modulus 4%, mostly too high (57)."}, "notes": ["The constants are the independent ones, in Voigt's notation, with x along a and y in the plane of a and b.", "The first three moduli are a polycrystal's, as Hill's means of Reuss's and Voigt's bounds, and they give the sound speeds and the Debye temperature. The hydrostatic bulk modulus is a single crystal's, in the limit of zero pressure. The minimum conductivity is Cahill's estimate of what vibrations alone would carry in the same solid fully disordered, at high temperature, and isn't the crystal's.", "An elastically stable crystal can still have unstable vibrations.", "The values leave out spin–orbit coupling.", "The remaining notes are on the crystal's structure and ground state.", "The gap in r²SCAN is typically 20 to 30% too narrow, by our tests."], "structure": {"cell": {"a": 7.958, "b": 6.322, "c": 5.859}, "sites": [["Ba", "2a", 0, 0.1558, 0], ["Ca", "4b", 0.2452, 0.3281, 0.4891], ["W", "2a", 0, 0.8058, 0.4744], ["N", "2a", 0, 0.102, 0.5149], ["N", "2a", 0, 0.766, 0.1588], ["N", "4b", 0.195, 0.6808, 0.5943]], "relaxed_in": "r²SCAN", "starting_structure": "a calculated one from the Alexandria database"}, "values": {"bulk_modulus_GPa": 82.3, "shear_modulus_GPa": 26.1, "young_modulus_GPa": 70.8, "poisson_ratio": 0.36, "elastically_stable": true, "elastic_constants_GPa": {"C11": 131, "C12": 87.4, "C13": 82.7, "C22": 98.8, "C23": 53.2, "C33": 110, "C44": 27.8, "C55": 41.4, "C66": 37.0}, "density_g_per_cm3": 5.15, "hydrostatic_bulk_modulus_GPa": 77.2, "bulk_modulus_bounds_GPa": [77.2, 87.3], "shear_modulus_bounds_GPa": [23.2, 29.0], "universal_anisotropy_index": 1.4, "bulk_over_shear_modulus": 3.15, "young_moduli_along_x_y_z_GPa": [38.0, 40.4, 57.4], "linear_compressibilities_along_x_y_z_per_TPa": [-2.3, 8.55, 6.71], "longitudinal_sound_speed_km_per_s": 4.77, "transverse_sound_speed_km_per_s": 2.25, "mean_sound_speed_km_per_s": 2.53, "debye_temperature_K": 286, "minimum_lattice_thermal_conductivity_W_per_m_K": 0.74}, "ground_state": {"method": "r²SCAN", "program": "dft", "energy_above_hull_meV_per_atom": 44, "magnetic_order": "none"}, "notes_on_the_results": {"notes": ["The remaining notes are on the crystal's structure and ground state.", "The crystal lies 44 meV per atom above another structure of this formula, one from the Materials Project in space group Pbca."]}, "run_times": {"this_property": ["r²SCAN relaxation in a fixed cell for the elastic constants, 7 runs (16 atoms, 72 k-points): from 12 s (3 steps) to 27 s (5 steps) on 16 vCPUs, summing to 2.5 min."]}}